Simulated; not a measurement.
{"formula": "Mg2Ni3Si", "space_group": "R-3m", "property": "a calculation that gave no result", "of": {"calculation": "a search for hops in a learned potential", "settings": {"ion": "Ni", "by": "vacancy"}}, "method": {"name": "a search for hops in a learned potential, for the crystal as relaxed in r²SCAN", "program": "UPET 0.3.1, and the DFT code"}, "structure": {"cell": {"a": 4.949, "c": 10.97}, "sites": [["Mg", "6c", 0, 0, 0.3746], ["Ni", "9d", 0.5, 0, 0.5], ["Si", "3a", 0, 0, 0]], "relaxed_in": "r²SCAN", "starting_structure": "a calculated one from the Materials Project"}, "ground_state": {"method": "r²SCAN", "program": "dft", "energy_above_hull_meV_per_atom": 0, "magnetic_order": "none"}, "notes_on_the_results": {"notes": ["No barrier is given for Ni by vacancies in all three directions, since the lowest path that was found between Ni's own sites needs a hop of 3.93 Å, while Si's lie 2.32 Å from them, so that a cycle of jumps through those, which isn't tried, may be lower. So DFT had no sound path to calculate. The search ran in the learned potential PET-MAD, in a supercell of 48 atoms that repeats every 9.3 Å, with the crystal's lattice held. The vacancy and its saddles were then relaxed again in a cell of 288 atoms (15.7 Å), whose energies are given. Energies are counted from the vacancy's lowest form. The lowest hops are one of 2.47 Å along a, with its saddle at 1.36 eV; one of 3.93 Å along ⟨1 −1 2⟩, at 3.87 eV; one of 4.64 Å along ⟨−1 1 1⟩, at 4.17 eV; another of 4.64 Å along ⟨−1 1 1⟩, at 4.43 eV; one of 5.26 Å, at 4.50 eV. Of 6 candidate hops, 5 were followed to a saddle. The search dropped 1 of the 6 beforehand, for lying over about 5 eV halfway or for sliding to another resting place. As the potential relaxes them, without DFT, the hops that it followed to a saddle cross the crystal in all three directions at 3.87 eV, which fails a check and may be far off. That figure doesn't count as a value. Every barrier, place, length and energy here, but the perfect crystal's, comes from structures that the learned potential relaxed and DFT didn't. In the supercell the potential has 1.33 eV for the saddle that limits its own easiest path, and on the same structures, with no atom moved, a second potential, PET-OMat, has 1.24 eV."]}, "run_times": {"this_calculation": ["The learned potential PET-MAD, relaxations and nudged elastic bands for a vacancy's hops, then single points of the smaller cell in PET-OMat (47 atoms, at least 5 paths, minima and saddles relaxed again with 287 atoms): 22 min on 16 vCPUs (AMD EPYC)."]}}